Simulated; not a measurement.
{"formula": "MgSn2O5", "space_group": "Cmcm", "property": "point defect", "of": {"defect": "F on O's site", "site": ["O", "8f", 0, 0.0516, 0.1151]}, "method": {"name": "r²SCAN supercell at one k-point, searched from several starting structures in PBEsol, corrected for its size, and set against HSE06's band edges", "program": "VASP 6.6.1, with our DFT code for the band edges and the permittivity, and pydefect 0.10.1 for the correction", "known_error": "Twenty donors' levels were 0.15 eV from measured ones on average, but the seven deeper than 0.1 eV were 0.4 off and the worst 1.4; formation energies were 0.5 eV off for Schottky and Frenkel pairs, nearly all in halides, and a like calculation of neutral oxygen vacancies was 0.8 eV off."}, "notes": ["The remaining notes are on the crystal's structure and ground state.", "The gap in r²SCAN is typically 20 to 30% too narrow, by our tests."], "caution": "Some of these results are doubtful; see the notes after them.", "values": {"host_band_gap_eV": 3.6, "stable_charges": [1, 0], "transition_levels": [{"charges": "+1/0", "above_valence_band_eV": 3.55, "below_conduction_band_eV": 0.05, "kind": "shallow donor"}], "formation_energy_with_fermi_level_at_valence_band_top_eV": {"+1": -2.45, "0": 1.1}, "formation_energy_with_fermi_level_in_mid_gap_eV": -0.65, "growth_for_these_energies": {"favours_the_defect": "most", "chemical_potentials_from_elements_at_0_K_eV": {"F": -4.16, "O": -2.8}, "in_equilibrium_with": ["the phases into which the crystal would decompose, in its place", "elemental Sn", "solid Mg₂SnO₄ from Alexandria", "solid MgF₂ from the Materials Project"]}}, "structure": {"cell": {"a": 3.941, "b": 10.319, "c": 10.214}, "sites": [["Mg", "4c", 0, 0.1877, 0.25], ["Sn", "8f", 0, 0.1356, 0.5666], ["O", "4c", 0, 0.7745, 0.25], ["O", "8f", 0, 0.0516, 0.1151], ["O", "8f", 0, 0.3059, 0.0642]], "relaxed_in": "r²SCAN", "starting_structure": "a calculated one from the Materials Project"}, "ground_state": {"method": "r²SCAN", "program": "our DFT code", "energy_above_hull_meV_per_atom": 57, "magnetic_order": "none"}, "notes_on_the_results": {"notes": ["Charges from +1 to −1 were calculated, in a supercell of 80 atoms whose images lie 10.2 Å apart. There, at one mean-value k-point, away from Γ, VASP relaxed 13 defect structures with PBEsol, and then, with r²SCAN, the best at each charge that the defect held. A relaxation stops, often at its first step in the second functional, once it is predicted to gain under 4 meV more in the first or 8 meV in the second, and that gain is counted. One that runs out of steps may have up to 50 meV left. The size correction (after Kumagai and Oba) uses a static permittivity of 8.1 to 10.8 by axis. Of three sites it is on the one that is lowest at a charge of +1, by 0.36 and 0.51 eV in PBEsol. Its other charges were started only there, and on another site its levels may differ.", "Aligned by the mean electrostatic potential, HSE06's valence-band top lies 0.76 eV below r²SCAN's, and its conduction-band bottom 0.21 eV above r²SCAN's, whose gap is 2.62 eV with the supercell's settings. These values leave out spin–orbit coupling, which hardly changes the ground state's gap. Unless it is said below, a deep level stays put while those edges move, so its depth changes by that edge's shift.", "The level (+1/0) is shallow: no deeper state of its electron was found by a search that began in PBEsol, and a hydrogen-like model with a calculated band mass of 0.3 free-electron masses binds it by roughly 0.048 eV.", "At a charge of +1, it has 1 Mg at 2.03 Å and 2 Sn at 2.13 to 2.25 Å, where O had 1 Mg at 1.97 Å and 2 Sn at 1.99 to 2.05 Å.", "These energies put the crystal 57 meV per atom above its competing phases of other formulas, so it is taken as level with them, which narrows the chemical potentials' range or fixes them.", "At a charge of −1 the extra electrons spread widely from each of the search's usual starting structures that settled in PBEsol, whose conduction band lies too low. So four distorted starting structures were relaxed again at a k-point where that band lies 0.99 eV higher. The lowest structure that kept those electrons localised was relaxed in r²SCAN at the usual k-point, and kept them there too.", "With the Fermi level at the valence-band top, the formation energy is 5.77 eV at a charge of −1. By these runs that charge is never stable, and in a larger cell the defect may not keep it.", "F₂ and O₂ are taken as no richer than at 1000 K and 1 bar, and all else is at 0 K. With the Fermi level less than 2.45 eV above the valence-band top its energy is below zero, so it would form until it had pushed the Fermi level back. No growth is in equilibrium with so unstable a crystal. Its own atoms' chemical potentials are on average 0.06 eV higher than those that are used, and one element's may be many times that, which would shift the formation energies, but not the levels.", "Only the nearest neighbours are listed, so longer bonds may be left out. HSE06 often makes so wide a gap too narrow, by a few tenths of an eV or, in the widest, by over 2 eV, so levels may lie further from one edge or both than is given, and one just inside the true gap may be missed. The edges' error also passes into the formation energies of charged states, and of those with a shallow or localised carrier."]}, "run_times": {"this_property": ["Our DFT code, r²SCAN single point (16 atoms, 48 k-points): 13 s on 4 vCPUs (Intel Xeon Platinum 8488C).", "Our DFT code, HSE06 single point with band energies (16 atoms, 81 k-points, bands at 3 k-points): 86 s on 16 vCPUs (AMD EPYC).", "Our DFT code, r²SCAN single point with band energies (16 atoms, 96 k-points, bands at 4 k-points): 8 s on 4 vCPUs (Intel Xeon 6975P-C).", "Our DFT code, r²SCAN DFPT Γ-point phonons, permittivity and Born charges with their ground state (16 atoms, 80 k-points, further k-points of its own for the field's response): 88 s on 4 vCPUs (Intel Xeon 6975P-C).", "pydefect, finite-size charge corrections, 19 runs: 2 to 4 s each on 4 vCPUs (AMD EPYC), summing to 45 s.", "Its runs, timed or not, include those on the perfect crystal, and any on an element, but not those behind its hull of competing phases."]}}